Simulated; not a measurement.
{"formula": "Pd2Si", "space_group": "P-62m", "property": "sound speeds, the Debye temperature, and rough estimates of the thermal conductivity", "method": {"name": "Christoffel's equation for sound, starting from the crystal as relaxed in PBEsol", "program": "dft", "run_in": "PBEsol", "by_quantity": ["Debye temperature, longitudinal speed of sound, transverse speed of sound: PBEsol, from the elastic constants"], "in_general": "The elastic constants, from strained cells in the ground state's own method, give the speeds and the Debye temperature. Cahill's model gives the conductivity of a glass, and Slack's formula a rough one for the crystal, with no scattering calculated and the anharmonicity guessed from Poisson's ratio. In our test on 51 measured crystals, with r²SCAN's elastic constants, Slack's was typically off by a factor of 2.6, either way. The ground state's own program gives the stresses. Our own scripts fit the elastic constants to them, and apply the published formulas."}, "structure": {"cell": {"a": 6.461, "c": 3.453}, "sites": [["Pd", "3f", 0.3933, 0, 0], ["Pd", "3g", 0.7347, 0, 0.5], ["Si", "1a", 0, 0, 0], ["Si", "2d", "1/3", "2/3", 0.5]], "relaxed_in": "PBEsol", "starting_structure": "a measured one from the Crystallography Open Database"}, "values": {"longitudinal_sound_speed_of_a_polycrystal_in_km/s": 5.4, "shear_sound_speed_of_a_polycrystal_in_km/s": 2.45, "Debye_mean_of_the_sound_speeds_in_km/s": 2.69, "highest_sound_speed_in_any_direction_in_km/s": 5.81, "lowest_sound_speed_in_any_direction_in_km/s": 1.75, "acoustic_impedance_of_a_polycrystal_in_MRayl": 51.9, "Debye_temperature_from_the_elastic_constants_in_K": 333, "least_lattice_thermal_conductivity_at_300_K_by_Cahill's_model_in_W/(m_K)": 0.88, "lattice_thermal_conductivity_at_300_K_by_Slack's_formula_in_W/(m_K)": null}, "notes_on_the_results": {"notes": ["Sound, from the elastic constants by the DFT code's PBEsol: in a polycrystal 5.40 km/s lengthwise and 2.45 in shear, from a bulk modulus of 204 GPa, a shear modulus of 57.5 GPa and a density of 9.61 g/cm³. Its acoustic impedance is 51.9 MRayl.", "The three waves' speeds in km/s are 5.31, 3.36 and 2.15 along a; 4.74, 3.36 and 3.36 along c. Over all directions they range from 1.75 to 5.81.", "Debye temperature: 333 K, from a mean speed of 2.69 km/s, which is over the single crystal's directions and weights the slowest waves most.", "Cahill's model gives 0.88 W/(m K) at 300 K for the conductivity that its lattice would have as a glass, which is roughly the least that it could have.", "In PBEsol it is a metal, whose electrons carry and scatter heat, so Slack's estimate is left out."]}, "run_times": {"this_calculation": ["PBEsol relaxation in a fixed cell for the elastic constants, 4 runs (9 atoms, 2,420 k-points): from 33 s (4 steps) to 2.1 min (5 steps) on 16 vCPUs, summing to 5.3 min."]}}